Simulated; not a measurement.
{"formula": "In3AsSe6", "space_group": "P-1", "property": "dielectric response", "method": {"name": "r²SCAN perturbation theory for the field, and r²SCAN+rVV10 finite displacements for the vibrations, at 0 K", "program": "dft", "known_error": "In our tests against measurements, in r²SCAN, electronic permittivities of main-group and closed-shell compounds were typically 4% too high (65 crystals), and static ones under 20 were 4% off (85, mostly measured at room temperature)."}, "notes": ["In our tests on crystals that have gaps under 1.5 eV and no Pb or Bi, the electronic permittivity was up to 40% off.", "The indices and the reflectance, at normal incidence, hold well below the gap and above the vibrations, and the polarisability is by Clausius and Mossotti's relation. A single permittivity is a mean over directions, and the single index and the reflectance follow from the mean electronic permittivity. The principal indices are listed lowest first, and the birefringence is their spread.", "Tensors have x along a and y in the plane of a and b, and a Born tensor is that of the atom at its site's listed position, with a row for each direction of the field. An element's sites are numbered in the structure's order.", "The listed frequencies are harmonic, at Γ and transverse, with each degenerate set given once. Stability away from Γ wasn't calculated."], "caution": "Some of these results are doubtful; see the notes after them.", "structure": {"cell": {"a": 4.043, "b": 11.41, "c": 12.851, "alpha": 108.5, "beta": 92.4, "gamma": 102.27}, "sites": [["In", "2i", 0.0411, 0.1721, 0.1185], ["In", "2i", 0.2369, 0.6769, 0.2775], ["In", "2i", 0.347, 0.6409, 0.6429], ["As", "2i", 0.1261, 0.0899, 0.7663], ["Se", "2i", 0.0459, 0.192, 0.3383], ["Se", "2i", 0.2651, 0.5461, 0.4054], ["Se", "2i", 0.2572, 0.9506, 0.0939], ["Se", "2i", 0.2898, 0.3358, 0.8579], ["Se", "2i", 0.2704, 0.9144, 0.3806], ["Se", "2i", 0.3694, 0.6657, 0.8599]], "relaxed_in": "r²SCAN+rVV10", "starting_structure": "a calculated one from the Alexandria database"}, "values": {"static_permittivity": 16.4, "electronic_permittivity": 8.67, "ionic_permittivity": 7.77, "refractive_index": 2.95, "principal_refractive_indices": [2.806, 2.936, 3.086], "birefringence": 0.28, "reflectance_below_the_gap": 0.243, "electronic_polarisability_Å3_per_formula_unit": 46.8, "static_permittivity_tensor": [[16.5, -0.3, -1.6], [-0.3, 18.8, -0.3], [-1.6, -0.3, 14.0]], "electronic_permittivity_tensor": [[8.64, -0.18, -0.06], [-0.18, 9.47, -0.2], [-0.06, -0.2, 7.91]], "born_charges_e": [{"site": "In1", "mean": 3.13, "tensor": [[3.38, -0.12, 0.08], [-0.28, 2.52, 0.32], [0.24, 0.5, 3.5]]}, {"site": "In2", "mean": 2.76, "tensor": [[2.95, -0.13, -0.14], [-0.28, 4.03, -1.43], [0.1, -1.24, 1.3]]}, {"site": "In3", "mean": 3.71, "tensor": [[4.08, -0.2, -0.07], [-0.06, 3.22, 0.98], [-0.05, 0.87, 3.85]]}, {"site": "As", "mean": 3.37, "tensor": [[3.53, -0.24, 0], [-0.09, 4.14, -0.01], [-0.51, -0.7, 2.46]]}, {"site": "Se1", "mean": -2.35, "tensor": [[-2.29, 0.31, 0.1], [0.21, -2.93, -0.87], [0.07, -0.69, -1.84]]}, {"site": "Se2", "mean": -2.56, "tensor": [[-1.98, 0.2, 0.03], [0.23, -3.16, 0.42], [-0.07, 0.27, -2.54]]}, {"site": "Se3", "mean": -2.33, "tensor": [[-2.25, -0.1, 0.45], [-0.05, -1.87, 0.52], [0.23, 0.56, -2.88]]}, {"site": "Se4", "mean": -1.81, "tensor": [[-2.16, -0.05, 0.11], [-0.06, -2.51, -0.24], [0.01, 0.04, -0.77]]}, {"site": "Se5", "mean": -1.78, "tensor": [[-2.66, 0.39, -0.49], [0.44, -1.59, 0.68], [-0.13, 0.86, -1.1]]}, {"site": "Se6", "mean": -2.13, "tensor": [[-2.59, -0.05, -0.07], [-0.06, -1.85, -0.37], [0.11, -0.47, -1.96]]}], "infrared_active_frequencies_cm-1": [30, 38, 50, 57, 63, 74, 82, 90, 97, 104, 116, 124, 135, 143, 153, 157, 162, 163, 172, 175, 181, 191, 195, 208, 217, 230, 250], "permittivity_that_each_adds": [0.02, 0.36, 0.41, 0.42, 0.35, 0.05, 0.02, 0.05, 0.34, 0.07, 0.59, 0.03, 0.98, 0.84, 0.61, 0.22, 0.27, 0.22, 0.21, 0.29, 0.28, 0.5, 0.27, 0.1, 0.09, 0.12, 0.07], "other_optical_frequencies_cm-1": [19, 26, 31, 42, 54, 56, 63, 64, 67, 93, 99, 102, 105, 116, 127, 137, 145, 152, 158, 164, 169, 174, 176, 189, 195, 201, 207, 218, 247, 256], "highest_polar_longitudinal_frequency_cm-1": 256}, "ground_state": {"method": "r²SCAN+rVV10", "program": "dft", "energy_above_hull_meV_per_atom": 35, "magnetic_order": "none"}, "notes_on_the_results": {"notes": ["Of the 7.77 that the ions add to the mean permittivity, 0.98 comes from the vibration at 135 cm⁻¹ (kinetic energy 63% Se, 22% In and 15% As) and 0.84 from that at 143 cm⁻¹ (58% Se and 37% In). The lowest vibration that adds 0.1 or more is at 38 cm⁻¹ (57% In and 43% Se), and adds 0.36. The polar vibrations' mean frequency, weighted by what each adds and taken over inverse squares, is 91 cm⁻¹.", "The lowest optical vibration's kinetic energy is 50% In and 45% Se, and the highest one's 47% Se, 43% As and 10% In.", "The lowest frequency is too near zero to tell whether the crystal would distort, since for such a vibration a real one under 20 cm⁻¹ can't be told from an imaginary one.", "The structure's symmetry forbids piezoelectricity.", "The remaining notes are on the crystal's structure and ground state.", "The crystal's relaxation moved far from the starting structure.", "The crystal's strongest bonds, judged by their lengths, formed layers before its relaxation, and now form a three-dimensional network.", "At its size, the gap in r²SCAN+rVV10 is typically 20 to 40% too narrow, by our tests, and can be under half the real one."]}, "run_times": {"this_property": ["r²SCAN+rVV10 finite-difference Γ-point phonons with their ground state (20 atoms, 32 k-points): 8.1 min on 16 vCPUs (AMD EPYC).", "r²SCAN DFPT permittivity and Born charges with their ground state (20 atoms, 32 k-points, further k-points of its own for the field's response): 2.3 min on 16 vCPUs (AMD EPYC).", "Together these used 2.8 vCPU-hours."]}}